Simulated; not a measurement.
{"title": "Diffusion of Ni through RhAl, by Rh vacancies", "series": ["Guests in RhAl, on the Rh site", "Ni in intermetallic compounds, on a host atom's site"], "method": "Plane-wave PAW DFT in our DFT code, in a neutral periodic cell of the ideal crystal, of fixed size, at 0 K, with no zero-point energy or spin–orbit coupling. The learned potentials PET-MAD-S 1.6 and PET-OMat-S 1.0 proposed starting structures, and give none of the values. r²SCAN relaxed them with quicker settings: a 2×2×2 k-mesh, a smearing of 0.2 eV, coarser grids, larger cores for a host's late metals, and plane waves that fade out around 390 eV. r²SCAN's energies are single points at those structures, on a 8×8×8 mesh (interpolated from a coarser one) with that cutoff at 510 eV and a search for lower electronic and magnetic states, and are extrapolated from a smearing of 0.1 eV to none. PBEsol, RPBE and optB86b-vdW gave single points on the coarse mesh, with spin only where r²SCAN has moments and with those structures stretched to each one's own lattice, and take r²SCAN's correction for the mesh.", "search": "As the barrier was high, each potential led a search of its own. In the one that is kept, the potential found 5 forms and tried 50 paths between them. Over both, r²SCAN made 12 relaxations, screened the saddles that could matter by single points, and made 6 climbing-image elastic bands, from bent starts. No saddle's vibrations were calculated. The search allows one vacancy, within 5.4 Å of the guest, and at most one host atom on a wrong site, so it leaves out clusters of vacancies. This is diffusion through the perfect lattice, while in a real film grain boundaries are often much faster.", "definitions": "The migration barrier is the highest saddle of the lowest path found on which the guest can travel without end, over the defect's lowest form. The pair has to travel as a whole, so the vacancy must also get round the guest, or leave it and come back. A binding energy is positive where the two attract. The activation energies are the highest saddle over the lone guest on its site, with and without the cost of making the vacancy, and hold at low temperature while few guests are paired. But where a vacancy costs less than the binding energy, most guests on these sites are paired in equilibrium, so the one with equilibrium vacancies counts from the pair, and equals the migration barrier. Clusters aren't allowed for. A guest that prefers another sort of site has to pay that difference too. A removed host atom goes to a reservoir at either of two limits. Each is where the host meets that pure element (face-centred cubic Rh; face-centred cubic Al) or, if that comes first, where the other element's vacancies cost nothing. Each method has its own limits, which are named as in r²SCAN. These are outer bounds, which ignore antisites, the host's other compounds and any that the guest would form. A relaxation volume is by how much the defect would swell a free crystal, and directions are on the conventional cell's three axes.", "known_errors": "Against measurements, the main method's activation energies with equilibrium vacancies, taken at a pure element's chemical potential or midway between the two and not at these records' narrower limits, were 51% off on average (2.25 eV, and at worst 101% too high, for Mo in MoSi₂) for 10 cases in TiC, ZrC, NbC, NiAl, MoSi₂, TiSi₂, CoSi₂ and TiN, and 9 were too high. That misses our mark for the values. The other functionals erred alike. The cell's size and the search's limits explain a part. The rest, which wasn't tested, is probably that real samples are off stoichiometry, and diffuse by clusters of defects or along boundaries. So diffusion in a real film may be many decades faster. The barrier wasn't checked apart from the other terms. In tests, a final mesh 1.6 times as dense moved 9 barriers by 0.01 eV on average (0.4% of their size, and 0.03 eV at most), and 21 vacancies' formation energies by 0.03 eV on average (1.4% of their size, and 0.13 eV at most). Cells of twice the size moved 14 barriers by 0.09 eV on average (3.0% of their size, and 0.39 eV at most), and 12 vacancies' formation energies by 0.07 eV on average (2.3% of their size, and 0.29 eV at most). VASP in our DFT code's place moved 7 barriers by 0.01 eV on average (0.3% of their size, and 0.02 eV at most), and 4 vacancies' formation energies by 0.01 eV on average (0.3% of their size, and 0.02 eV at most). The search can miss a lower path or form. Of 53 routes that a test searched again, twice as hard and with other potentials, 4 ended with a saddle or a resting form over 0.1 eV lower, and 2 with one that much higher, by up to 23% of the barrier. Binding energies are less sure in proportion. The denser mesh moved 7 of them by 0.03 eV on average (9% of their size, and 0.06 eV at most), and the larger cells moved 10 by 0.04 eV (10%, and 0.14 eV at most).", "doubts": ["Some of these results are doubtful; see the notes after them."], "host": {"name": "RhAl", "structure": "CsCl type", "space_group": "Pm-3m (221)", "r²SCAN lattice constants, Å": [2.979, 2.979, 2.979], "r²SCAN bulk modulus, GPa": 213, "supercell": "108 sites, at least 12.64 Å from their images", "formation energy, eV per atom": {"r²SCAN": -1.16, "PBEsol": -1.09, "RPBE": -1.06, "optB86b-vdW": -1.07}, "r²SCAN mean Bader charges, e": {"Rh": -2.15, "Al": 2.15}, "r²SCAN chemical potentials, in eV from the pure elements'": {"Rh-rich (where Al vacancies cost nothing)": {"Rh": -0.2, "Al": -2.13}, "Al-rich (where Rh vacancies cost nothing)": {"Rh": -1.99, "Al": -0.34}}}, "values": {"migration barrier, eV": {"r²SCAN": 3.58, "PBEsol": 3.52, "RPBE": 3.17, "optB86b-vdW": 3.33}, "vacancy's formation energy, eV": {"against pure Rh": {"r²SCAN": 1.99, "PBEsol": 1.94, "RPBE": 1.82, "optB86b-vdW": 1.85}, "Rh-rich (where Al vacancies cost nothing)": {"r²SCAN": 1.78, "PBEsol": 1.94, "RPBE": 1.59, "optB86b-vdW": 1.73}, "Al-rich (where Rh vacancies cost nothing)": {"r²SCAN": 0.0, "PBEsol": 0.0, "RPBE": 0.0, "optB86b-vdW": 0.0}}, "activation energy with equilibrium vacancies, eV": {"Rh-rich (where Al vacancies cost nothing)": {"r²SCAN": 5.24, "PBEsol": 5.32, "RPBE": 4.64, "optB86b-vdW": 4.94}, "Al-rich (where Rh vacancies cost nothing)": {"r²SCAN": 3.58, "PBEsol": 3.52, "RPBE": 3.17, "optB86b-vdW": 3.33}}, "binding energy of the lowest pair, eV": {"r²SCAN": 0.13, "PBEsol": 0.13, "RPBE": 0.11, "optB86b-vdW": 0.12}, "activation energy at a fixed concentration of vacancies, eV": {"r²SCAN": 3.45, "PBEsol": 3.39, "RPBE": 3.06, "optB86b-vdW": 3.21}, "r²SCAN binding energy of a pair 5.16 Å apart, partly with the quicker settings, eV": -0.02, "the path's highest hop that moves the guest": {"in which": "the guest moves 3.08 Å", "its top over the lowest pair, eV": {"r²SCAN": 3.0, "PBEsol": 2.91, "RPBE": 2.61, "optB86b-vdW": 2.72}}, "directions": "That barrier is for travel in all three dimensions.", "agreement": "r²SCAN, PBEsol, RPBE and optB86b-vdW put the migration barrier from 3.17 to 3.58 eV, a spread of 11% of r²SCAN's value."}, "rates": {"about": "Each is log₁₀ of a rate in s⁻¹, as ν exp(−E/kT) with that functional's energy. ν is 4.2 THz, the frequency in a sine-shaped well of the limiting hop's r²SCAN height, length and mass. That leaves out the entropy and the number of equivalent hops, which can add two or more decades, and an error of 0.1 eV is 0.75 decades at 400 °C.", "one pair's passages over the highest saddle": {"100 °C": {"r²SCAN": -35.8, "PBEsol": -34.9, "RPBE": -30.2, "optB86b-vdW": -32.4}, "400 °C": {"r²SCAN": -14.2, "PBEsol": -13.7, "RPBE": -11.1, "optB86b-vdW": -12.3}, "800 °C": {"r²SCAN": -4.2, "PBEsol": -3.9, "RPBE": -2.3, "optB86b-vdW": -3.0}}}, "the lowest form, in r²SCAN": {"form": "The guest is on a site of Rh, 0.05 Å from its centre. Empty site: Rh (3.0 Å from the guest).", "guest's nearest atoms' distances, Å": {"Al": [2.52, 2.52, 2.52, 2.52, 2.55, 2.55, 2.55, 2.55], "Rh": [2.91, 2.96, 2.96, 2.96, 2.96]}, "guest's Bader charge, e": -1.65, "guest's Bader volume, Å³": 18.5, "guest's moment, μB": 0.0, "relaxation volume, Å³": -6.7, "atoms around the guest (x y z from it, Å)": "Al 1.48 1.48 -1.42; Al -1.48 1.48 -1.42; Al -1.48 -1.48 -1.42; Al 1.48 -1.48 -1.42; Al -1.42 -1.42 1.58; Al 1.42 1.42 1.58; Al -1.42 1.42 1.58; Al 1.42 -1.42 1.58; Rh 0.00 0.00 -2.91; Rh -2.96 0.00 0.06; Rh 0.00 -2.96 0.06; Rh 0.00 2.96 0.06; Rh 2.96 0.00 0.06"}, "the highest saddle, in r²SCAN": {"on a hop in which": "an atom of Rh moves 3.04 Å", "that atom's nearest atoms' distances, Å": {"Al": [2.32, 2.32, 2.33, 2.33]}, "guest's nearest atoms' distances, Å": {"Al": [2.51, 2.51, 2.54, 2.54, 2.54, 2.54, 2.57, 2.58], "Rh": [2.92, 2.92, 2.99, 3.0, 3.0]}, "guest's Bader charge, e": -1.4, "guest's Bader volume, Å³": 17.2, "guest's moment, μB": 0.0, "relaxation volume, Å³": -0.1, "atoms around the guest (x y z from it, Å)": "Al 1.46 -1.47 -1.42; Al 1.46 1.47 -1.42; Al 1.39 -1.42 1.59; Al 1.39 1.42 1.59; Al -1.49 1.47 -1.44; Al -1.49 -1.47 -1.44; Al -1.48 -1.60 1.37; Al -1.48 1.60 1.37; Rh 2.92 0.00 0.08; Rh -0.02 0.00 -2.92; Rh -2.98 0.00 0.06; Rh 0.01 -3.00 0.04; Rh 0.01 3.00 0.04; Rh -1.49 0.00 3.07"}, "path": {"about": "Energies here are r²SCAN's with the quicker settings, over form A, which is the lowest with the final ones. These hops can be repeated without end, and each round advances the guest by 1.72 Å along [1 -1 1] on average.", "forms": {"A": {"energy, eV": 0.0, "form": "The guest is on a site of Rh, 0.05 Å from its centre. Empty site: Rh (3.0 Å from the guest)."}, "B": {"energy, eV": 0.09, "form": "The guest is on a site of Rh, 0.02 Å from its centre. Empty site: Rh (4.2 Å from the guest)."}}, "hops": [{"from": "A", "to": "B", "in which": "an atom of Rh moves 3.04 Å", "top, eV": 3.47}, {"from": "B", "to": "A", "in which": "an atom of Rh moves 3.04 Å", "top, eV": 3.47}, {"from": "A", "to": "A", "in which": "the guest moves 3.08 Å", "top, eV": 2.97}]}, "notes_on_the_results": {"doubts": ["A host atom's hop limits the path, and atoms can take wrong sites well under its top. Cycles with two host atoms on wrong sites weren't tried, so the barrier is an upper bound."]}, "run_times": ["r²SCAN relaxation of the perfect supercell, in our DFT code (108 atoms): 87 s on 16 vCPUs (AMD EPYC).", "r²SCAN single points at the full cutoff, on the fine mesh with a search for lower electronic states, and on the coarse mesh, in our DFT code, 7 runs (107 to 108 atoms): 47 to 62 s each on one H100.", "single points in PBEsol, RPBE, optB86b-vdW, in our DFT code, 4 runs (107 to 108 atoms): 10 to 23 s each on one H100.", "relaxations of a reference crystal or molecule in each functional, in our DFT code, 8 runs (1 to 2 atoms): 6 to 23 s each on 8 vCPUs (AMD EPYC, Intel Xeon).", "a search for forms and paths with the learned potential PET-OMat-S 1.0, which only proposes structures (107 atoms): 346 s on 8 vCPUs (AMD EPYC).", "a stretch of the search for the lowest path, which is many r²SCAN relaxations and elastic bands, in our DFT code, 2 runs (107 atoms): 46 to 62 s each on one H100.", "a search for forms and paths with the learned potential PET-MAD-S 1.6, which only proposes structures (107 atoms): 751 s on 8 vCPUs (Intel Xeon).", "a search for single sites' forms with the learned potential PET-OMat-S 1.0, which only proposes structures, 2 runs (107 to 108 atoms): 63 to 233 s each on 4 vCPUs (AMD EPYC).", "r²SCAN relaxations of one site, in our DFT code, 2 runs (107 to 108 atoms): 32 to 116 s each on 8 vCPUs (AMD EPYC, AMD EPYC 9755)."]}